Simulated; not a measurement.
{"formula": "YScFe4", "space_group": "F-43m", "property": "relaxed structure and formation energy", "method": {"name": "r²SCAN", "program": "dft", "known_error": "On magnetic metals in our tests, it missed measured formation enthalpies by 0.08 eV per atom and volumes by 2% on average. Its competing phases and elements may have used any of our builds. Put on one zero, their energies agreed within 0.13 meV per atom in nine of ten, but about one magnetic run in fifty ended in another state."}, "notes": ["A learned potential took the relaxation's first steps, and DFT finished it. No distortion of lower symmetry was looked for, except any that an order of spins or orbitals brings, so the crystal may be unstable against one.", "The hull is built from a list of measured and predicted phases of these elements, in the same method. Most of those were relaxed by a learned potential and then loosely by DFT, which in a few left the potential's cell as it was.", "In our tests the cohesive energies of 22 transition metals missed by 0.4 eV per atom on average, and a compound carries its elements' errors in proportion.", "The states at the Fermi level are averaged over about 0.1 eV.", "Our list of phases has no other structure of this formula, so none was compared.", "The relaxed crystal is itself among the listed phases, one from the Materials Project.", "r²SCAN puts the magnetic metals Cr, Fe and Co too low in energy beside many of their compounds, so one that has been made can seem unstable, most of all where that element is among its competing phases. In our tests, the formation energies of CoSb, Co₂P, Zr₂Co, HfCo₂, FeGe, FeSi and Cr₃Si lay about 0.1 to 0.2 eV per atom above measured ones, but those of Pt's alloys with Cr or Fe (CrPt₃, FePt, FePt₃ and Fe₃Pt) lay about as far below.", "r²SCAN can give a metal moments that are too large, or that the real one lacks, and can choose the wrong order."], "values": {"formation_energy_eV_per_atom": -0.045, "energy_above_hull_meV_per_atom": 44, "cohesive_energy_eV_per_atom": 4.51, "band_gap_eV": 0.0, "states_at_fermi_level_per_eV_per_atom": 1.05, "unenhanced_sommerfeld_coefficient_mJ_per_K2_per_mol_of_atoms": 2.46, "density_g_per_cm3": 6.33, "volume_Å3_per_atom": 15.62, "magnetic_order": "ferrimagnetic", "kind_of_order_is_decided_in_this_method": true, "net_moment_μB_per_formula_unit": 7.14, "dimensions_of_bonding": 3, "is_polar": false, "nearest_neighbours_Å": {"Fe–Fe": 2.55, "Sc–Fe": 2.99, "Y–Fe": 2.99}, "neighbours": {"Y": "12 Fe at 2.99 Å and 4 Sc at 3.12 Å", "Sc": "12 Fe at 2.99 Å and 4 Y at 3.12 Å", "Fe": "6 Fe at 2.55 Å, 3 Sc at 2.99 Å and 3 Y at 2.99 Å [icosahedron]"}, "lowest_mixture_of_other_formulas": [{"formula": "ScFe2", "space_group": "Fd-3m", "share_of_atoms": 0.5, "formation_energy_eV_per_atom": -0.164, "structure_is_from": "the Materials Project"}, {"formula": "Y6Fe23", "space_group": "Fm-3m", "share_of_atoms": 0.42, "formation_energy_eV_per_atom": -0.017, "structure_is_from": "the Materials Project"}, {"formula": "Y", "share_of_atoms": 0.08}], "energy_above_that_mixture_meV_per_atom": 44}, "structure": {"cell": {"a": 7.21}, "sites": [["Y", "4a", 0, 0, 0], ["Sc", "4c", 0.25, 0.25, 0.25], ["Fe", "16e", 0.6248, 0.6248, 0.6248]], "relaxed_in": "r²SCAN", "before_relaxation": {"source": "a calculated one from the Materials Project", "space_group": "F-43m", "cell": {"a": 7.214}, "sites": [["Y", "4a", 0, 0, 0], ["Sc", "4c", 0.25, 0.25, 0.25], ["Fe", "16e", 0.6247, 0.6247, 0.6247]]}}, "notes_on_the_results": {"notes": ["The formation energy is relative to hcp Y (ferromagnetic in r²SCAN, unlike the real metal; the moments lower that metal by about 40 meV per Y atom), hcp Sc (ferromagnetic in r²SCAN, unlike the real metal; the moments lower that metal by about 40 meV per Sc atom) and ferromagnetic bcc Fe."]}, "run_times": {"relaxation_and_ground_state": ["r²SCAN single point, 2 runs (6 atoms, spin-polarised): 11 s (7×7×7 k-mesh, light settings) and 12 s (5×5×5 k-mesh) on 4 vCPUs (AMD EPYC).", "r²SCAN relaxation (6 atoms, 432 k-points, spin-polarised, 5 steps): 16 s on 4 vCPUs (AMD EPYC).", "r²SCAN relaxation, 4 runs (12 atoms, spin-polarised): from 19 s (192 k-points, 2 steps) to 34 s (192 k-points, 7 steps) on 16 vCPUs (AMD EPYC), summing to 1.7 min.", "r²SCAN single point, 11 runs: from 5 s (6 atoms, 7×7×7 k-mesh, light settings) to 48 s (12 atoms, 216 k-points, spin-polarised, light settings) on 4 vCPUs (AMD EPYC), summing to 3.6 min.", "r²SCAN single point, 2 runs (12 atoms, 500 k-points, spin-polarised): 13 to 15 s each on 16 vCPUs (AMD EPYC).", "r²SCAN single point with band energies (6 atoms, 1,024 k-points, bands at 96 k-points, spin-polarised): 24 s on 4 vCPUs (AMD EPYC).", "Together these used 53 vCPU-minutes."]}}